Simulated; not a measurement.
{"formula": "Bi2Te3", "space_group": "R-3m", "property": "a dopant's or impurity's charge states, levels and formation energy", "of": {"defect": "Nb on Bi's site"}, "series": ["Guests on Bi's site in Bi2Te3 (R-3m)", "Nb on Bi's site in different crystals"], "results": {"r²SCAN+rVV10": {"method": {"name": "r²SCAN+rVV10 supercell at one k-point, searched from several starting structures in PBEsol, corrected for its size, and set against HSE06's band edges, with the energies of the states that are stable or nearly so from a larger supercell of 95 atoms at four k-points", "program": "VASP 6.6.1 for the supercells and the alignment of the band edges, and our DFT code for the host's permittivities, gap in HSE06 and competing phases, with our own scripts for the search, the relaxations and the size correction", "known_error": "As it's run here, against 33 measured levels of 4d and 5d metals on a site (21 in Si or Ge), this method was 0.18 eV off on average, or 14% of the gap (35% at worst), and mostly too high, where guessing mid-gap is 26% off. Any that it didn't find in the gap (5) count as at its edge. That passed our mark. For impurities of all sorts it missed our pass mark in Ge, since it lacked over a fifth of the levels and it often mistook the change from one guest to another: 29 levels were 24% of the gap off on average, and mostly too high. The tests of the method as it's run here weren't blind: the calculation, and our rules for which values count, were refined after results on those cases had been seen, though nothing was fitted to them. Formation energies were checked only for 8 interstitial 3d metals in Si, and were 0.43 eV (16%) from measured ones on average, and mostly too low.", "formation_energies": "They are VASP's, all lowered by 0.02 eV, which is our DFT code's difference from it on single points at a charge of +1, each with its own elements. That is because VASP's PAW files here are lighter."}, "values": {"host_band_gap_in_HSE06_eV": 0.84, "stable_charges": [2, 1, 0, -1], "further_charges_may_be_stable": true, "transition_levels": [{"charges": "+2/+1", "above_valence_band_eV": 0.35, "below_conduction_band_eV": 0.5}, {"charges": "+1/0", "above_valence_band_eV": 0.48, "below_conduction_band_eV": 0.36}, {"charges": "0/-1", "above_valence_band_eV": 0.79, "below_conduction_band_eV": 0.06}], "formation_energy_with_fermi_level_at_valence_band_top_eV": {"+2": 0.23, "+1": 0.58, "0": 1.06, "-1": 1.85}, "formation_energy_with_fermi_level_in_mid_gap_eV": 1.0, "growth_for_these_energies": {"favours_the_defect": "most", "chemical_potentials_from_elements_at_0_K_eV": {"Nb": -0.74, "Bi": 0.0}, "in_equilibrium_with": ["solid Bi₈Te₇ from the Materials Project", "solid NbTe₂ from the Materials Project"]}, "unpaired_electrons": {"+2": 0, "+1": 1, "0": 2, "-1": 3}, "capture_of_a_carrier": {"check_of_the_relaxation_energy": {"method": "r²SCAN+rVV10 in VASP, on its own structures, corrected for each cell's size", "in_the_first_supercell_at_one_k_point_eV": 0.11, "in_95_atoms_with_four_k_points_eV": 0.1}, "charge_before": 0, "captures": "hole", "zero_phonon_line_eV": 0.48, "relaxation_energy_eV": 0.11, "mean_phonon_energy_meV": null, "huang_rhys_factor": null, "classical_barrier_to_nonradiative_capture_eV": null, "emission_peak_if_radiative_eV": 0.37, "emission_width_at_300_K_eV": 0.17}}, "bader_charges": {"method": "Bader's partition of r²SCAN+rVV10's density in our DFT code, on VASP's structures and spins, in units of e. They are usually much smaller than formal charges.", "by_the_cell's_charge": {"+2": {"guest": 1.46, "atom_that_it_replaces": 0.74, "nearest_neighbours": [{"element": "Te", "count": 6, "mean_charge": -0.58, "in_the_perfect_crystal": -0.54}]}, "+1": {"guest": 1.38, "atom_that_it_replaces": 0.74, "nearest_neighbours": [{"element": "Te", "count": 6, "mean_charge": -0.6, "in_the_perfect_crystal": -0.54}]}, "0": {"guest": 1.25, "atom_that_it_replaces": 0.74, "nearest_neighbours": [{"element": "Te", "count": 6, "mean_charge": -0.63, "in_the_perfect_crystal": -0.54}]}, "−1": {"guest": 1.08, "atom_that_it_replaces": 0.74, "nearest_neighbours": [{"element": "Te", "count": 6, "mean_charge": -0.64, "in_the_perfect_crystal": -0.54}]}}}, "second_code": {"method": "Our DFT code repeated the stable states in r²SCAN+rVV10 as single points on VASP's structures and spins, with its own PAW files and its own energies of the elements. It then searched each for a lower electronic state, with the spin free and the atoms held. The structures, the band edges, any change in a larger supercell and any hydrogen-like estimate are taken from the first calculation, so those aren't checked.", "levels_above_valence_band": {"(+2/+1)": {"VASP_eV": 0.35, "dft_eV": 0.34, "difference_as_percent_of_the_gap": -0.5}, "(+1/0)": {"VASP_eV": 0.48, "dft_eV": 0.48, "difference_as_percent_of_the_gap": 0.1}, "(0/−1)": {"VASP_eV": 0.79, "dft_eV": 0.8, "difference_as_percent_of_the_gap": 0.9}}, "formation_energy_from_the_elements_in_mid_gap": {"VASP_eV": 0.28, "dft_eV": 0.26, "difference_as_percent": -5.7}, "search_by_charge": {"+2": "It found no state more than 0.05 eV lower.", "+1": "It found no state more than 0.05 eV lower.", "0": "It found no state more than 0.05 eV lower.", "−1": "It found no state more than 0.05 eV lower."}}, "g0w0": {"method": "Our DFT code ran G₀W₀ from r²SCAN, without spin–orbit coupling, on the host's own cell, with a k-mesh of 7×7×3, and on the defect's closed shells, with the supercell's 50 sites and one k-point. A closed shell's quasiparticle gives the level with the atoms held, and our own code corrects that for the cell's size, taking its charge as a point. VASP's energy of the relaxation that follows is added where an electron leaves, and subtracted where one arrives. A level that takes several electrons at once is the mean of its steps. These levels weren't converged in the cell's size or checked against measurements, and a d or f level can depend strongly on the functional from which G₀W₀ starts.", "host's_gap_eV": 0.81, "levels": {"(+2/+1)": {"r²SCAN+rVV10's_level_as_percent_of_HSE06's_gap": 41, "G₀W₀'s_level_above_its_valence_band_eV": 0.49, "as_percent_of_its_gap": 61, "steps": [{"from_charge": 2, "to_charge": 1, "G₀W₀'s_level_with_the_atoms_held_eV": 0.56, "r²SCAN+rVV10's_relaxation_energy_eV": 0.12, "change_in_a_larger_supercell_eV": 0.05}]}}}}, "HSE06": {"method": {"name": "HSE06 supercell at one k-point, with the atoms relaxed from where r²SCAN+rVV10 left them after a search in PBEsol, and corrected for its size, with r²SCAN+rVV10's changes of energy in a larger supercell of 95 atoms at four k-points", "program": "Our DFT code, after the semilocal runs in VASP 6.6.1, with our own scripts for the search, the relaxations and the size correction", "known_error": "As it's run here, against 33 measured levels of 4d and 5d metals on a site (21 in Si or Ge), this method was 0.12 eV off on average, or 10% of the gap (32% at worst), and mostly too high, where guessing mid-gap is 26% off. Any that it didn't find in the gap (6) count as at its edge. That passed our mark. For impurities of all sorts it missed our pass mark in Ge, since it lacked over a fifth of the levels and it often mistook the change from one guest to another: 30 levels were 24% of the gap off on average, and mostly too high. The tests of the method as it's run here weren't blind: the calculation, and our rules for which values count, were refined after results on those cases had been seen, though nothing was fitted to them."}, "values": {"host_band_gap_eV": 0.86, "stable_charges": [2, 1, 0, -1], "transition_levels": [{"charges": "+2/+1", "above_valence_band_eV": 0.24, "below_conduction_band_eV": 0.62}, {"charges": "+1/0", "above_valence_band_eV": 0.4, "below_conduction_band_eV": 0.47}, {"charges": "0/-1", "above_valence_band_eV": 0.81, "below_conduction_band_eV": 0.05}], "capture_of_a_carrier": {"check_of_the_relaxation_energy": {"method": "r²SCAN+rVV10 in VASP, on its own structures, corrected for each cell's size", "in_the_first_supercell_at_one_k_point_eV": 0.1, "in_95_atoms_with_four_k_points_eV": 0.09}, "charge_before": 1, "captures": "electron", "zero_phonon_line_eV": 0.47, "relaxation_energy_eV": 0.13, "mean_phonon_energy_meV": 14, "huang_rhys_factor": 8.9, "classical_barrier_to_nonradiative_capture_eV": 0.23, "emission_peak_if_radiative_eV": 0.34, "emission_width_at_300_K_eV": 0.19}}}, "DD-RSH-CAM": {"method": {"name": "DD-RSH-CAM supercell at one k-point, with the atoms relaxed from where r²SCAN+rVV10 left them after a search in PBEsol, and corrected for its size, with r²SCAN+rVV10's changes of energy in a larger supercell of 95 atoms at four k-points", "program": "Our DFT code, after the semilocal runs in VASP 6.6.1, with our own scripts for the search, the relaxations and the size correction", "known_error": "As it's run here, against 31 measured levels of 4d and 5d metals on a site (21 in Si or Ge), this method was 0.17 eV off on average, or 13% of the gap (32% at worst), and mostly too high, where guessing mid-gap is 25% off. Any that it didn't find in the gap (6) count as at its edge. That passed our mark. It gave no value for 2 more. For impurities of all sorts it missed our pass mark in Ge, since it lacked over a fifth of the levels and it often mistook the change from one guest to another: 30 levels were 23% of the gap off on average, and mostly too high. The tests of the method as it's run here weren't blind: the calculation, and our rules for which values count, were refined after results on those cases had been seen, though nothing was fitted to them."}, "values": {"host_band_gap_eV": 0.7, "stable_charges": [2, 1, 0, -1], "transition_levels": [{"charges": "+2/+1", "above_valence_band_eV": 0.11, "below_conduction_band_eV": 0.59}, {"charges": "+1/0", "above_valence_band_eV": 0.26, "below_conduction_band_eV": 0.44}, {"charges": "0/-1", "above_valence_band_eV": 0.66, "below_conduction_band_eV": 0.04}], "capture_of_a_carrier": {"check_of_the_relaxation_energy": {"method": "r²SCAN+rVV10 in VASP, on its own structures, corrected for each cell's size", "in_the_first_supercell_at_one_k_point_eV": 0.1, "in_95_atoms_with_four_k_points_eV": 0.09}, "charge_before": 1, "captures": "electron", "zero_phonon_line_eV": 0.44, "relaxation_energy_eV": 0.12, "mean_phonon_energy_meV": null, "huang_rhys_factor": null, "classical_barrier_to_nonradiative_capture_eV": null, "emission_peak_if_radiative_eV": 0.32, "emission_width_at_300_K_eV": 0.18}}}}, "agreement": "The functionals r²SCAN+rVV10, HSE06 and DD-RSH-CAM agree that this defect can turn positive (a donor level) or negative (an acceptor level), and that it is stable at a charge of +2, +1, 0 and −1. A level counts here however deep it is, and needn't dope the crystal. Further charges may be stable in r²SCAN+rVV10. Of the levels that can be compared, (+2/+1) differs most: r²SCAN+rVV10, HSE06 and DD-RSH-CAM put it 42%, 28% and 16% of the way up their gaps, and differ by 26% of the gap. These results aren't independent: the hybrids start from r²SCAN+rVV10's structures and spins, or from each other's, and try no other charge, and r²SCAN+rVV10 takes HSE06's band edges.", "formation_energy_from_the_elements_in_mid_gap": {"about": "The guest comes from its element at 0 K, and any atom that it replaces returns to its own, so no compound limits their chemical potentials. The Fermi level is in the middle of HSE06's gap, and each method has its own lowest charge there. The elements have r²SCAN's structures and magnetic orders in each method, but for weak moments and moves worth under 0.05 eV, and any change that r²SCAN found in a larger supercell is added in each. Unless it's noted otherwise, the r²SCAN and rev-vdW-DF2 values are VASP's, shifted by our DFT code's difference from it on single points in r²SCAN. The HSE06 value comes from the same code and supercells as its levels, with no dispersion forces. The rev-vdW-DF2 value comes from single points in VASP on r²SCAN's structures and spins, at each charge within 0.5 eV of the lowest in r²SCAN. HSE06's and rev-vdW-DF2's formation energies haven't been checked against measurements. The charge in mid-gap is +1 in r²SCAN+rVV10, 0 in HSE06, +2 in rev-vdW-DF2. HSE06's value rests on elemental Nb, and a hybrid is poorly suited to a metal with partly filled d bands.", "r²SCAN+rVV10": {"program": "VASP, shifted towards our DFT code", "charge": 1, "energy_eV": 0.26}, "HSE06": {"program": "our DFT code", "charge": 0, "energy_eV": 0.02, "by_charge_with_fermi_level_at_valence_band_top_eV": {"+2": -0.62, "+1": -0.38, "0": 0.02, "−1": 0.83}}, "rev-vdW-DF2": {"program": "VASP, shifted towards our DFT code", "charge": 2, "energy_eV": 0.6}, "agreement": {"on_the_sign": "too near zero to tell", "spread_eV": 0.58, "spread_as_percent_of_the_mean_size": 198}}, "explaining_quantities": {"about": "These are for the first supercell, and the charges that came out stable, except those whose energy is only an estimate. Each functional relaxes from the last one's structure, and stops once it's predicted to gain under 8 meV more (16 in r²SCAN, after its first step), so distances may be a few hundredths of an Å off its own minimum, or still the last one's. One k-point can split bonds that should be equal, by as much as 6% for a soft centre in a narrow gap, and so a splitting of that size doesn't show a real distortion. A guest's move off its site may be false too. Orbitals are Kohn–Sham ones at the supercell's one k-point, which misses the band edges, and count from that functional's own valence-band top with no correction for the cell's charge, so they aren't transition levels. The nearest atoms needn't all be bonded.", "host_band_edges_on_r²SCAN+rVV10's_structure_with_the_mean_potentials_aligned": {"r²SCAN+rVV10": {"valence_band_top_eV": 0.0, "conduction_band_bottom_eV": 0.66}, "HSE06": {"valence_band_top_eV": -0.18, "conduction_band_bottom_eV": 0.66}}, "host_static_permittivity_in_r²SCAN_principal_values": [23.5, 102.9, 102.9], "r²SCAN+rVV10": {"moments_and_shares": "within VASP's atomic spheres", "nearest_atoms_of_the_replaced_atom_Å": {"Te": [3.05, 3.08, 3.11, 3.25, 3.27, 3.28]}, "by_charge": {"+2": {"nearest_atoms_Å": {"Te": [2.75, 2.75, 2.83, 2.93, 2.99, 2.99]}, "guest_off_its_site_Å": 0.09, "largest_move_of_a_host_atom_Å": 0.43, "the_cell's_moment_μB": 0, "highest_filled_orbital": {"eV": -0.33, "percent_on_the_guest": 5}, "lowest_empty_orbital": {"eV": 0.45, "percent_on_the_guest": 61}}, "+1": {"nearest_atoms_Å": {"Te": [2.83, 2.85, 2.85, 2.92, 2.96, 2.99]}, "guest_off_its_site_Å": 0.17, "largest_move_of_a_host_atom_Å": 0.38, "the_cell's_moment_μB": 1, "moment_on_the_guest_μB": 0.85, "highest_filled_orbital": {"eV": -0.01, "percent_on_the_guest": 57}, "lowest_empty_orbital": {"eV": 0.43, "percent_on_the_guest": 60}}, "0": {"nearest_atoms_Å": {"Te": [2.87, 2.88, 2.89, 2.97, 2.99, 2.99]}, "guest_off_its_site_Å": 0.19, "largest_move_of_a_host_atom_Å": 0.34, "the_cell's_moment_μB": 2, "moment_on_the_guest_μB": 1.4, "highest_filled_orbital": {"eV": 0.19, "percent_on_the_guest": 58}, "lowest_empty_orbital": {"eV": 0.65, "percent_on_the_guest": 64}}, "-1": {"nearest_atoms_Å": {"Te": [2.88, 2.88, 2.88, 3.01, 3.01, 3.02]}, "guest_off_its_site_Å": 0.16, "largest_move_of_a_host_atom_Å": 0.33, "the_cell's_moment_μB": 3, "moment_on_the_guest_μB": 1.82, "highest_filled_orbital": {"eV": 0.5, "percent_on_the_guest": 62}, "lowest_empty_orbital": {"eV": 1.18, "percent_on_the_guest": 1}}}}, "HSE06": {"moments_and_shares": "Hirshfeld's and Voronoi's, in our DFT code", "nearest_atoms_of_the_replaced_atom_Å": {"Te": [3.05, 3.07, 3.09, 3.25, 3.27, 3.27]}, "by_charge": {"+2": {"nearest_atoms_Å": {"Te": [2.72, 2.72, 2.81, 2.89, 2.94, 2.95]}, "guest_off_its_site_Å": 0.11, "largest_move_of_a_host_atom_Å": 0.46, "the_cell's_moment_μB": 0, "highest_filled_orbital": {"eV": -0.3, "percent_on_the_guest": 3}, "lowest_empty_orbital": {"eV": 0.81, "percent_on_the_guest": 46}}, "+1": {"nearest_atoms_Å": {"Te": [2.81, 2.82, 2.83, 2.91, 2.94, 2.96]}, "guest_off_its_site_Å": 0.19, "largest_move_of_a_host_atom_Å": 0.4, "the_cell's_moment_μB": 1, "moment_on_the_guest_μB": 0.94, "highest_filled_orbital": {"eV": -0.17, "percent_on_the_guest": 30}, "lowest_empty_orbital": {"eV": 0.82, "percent_on_the_guest": 48}}, "0": {"nearest_atoms_Å": {"Te": [2.86, 2.87, 2.89, 2.94, 2.96, 2.96]}, "guest_off_its_site_Å": 0.24, "largest_move_of_a_host_atom_Å": 0.38, "the_cell's_moment_μB": 2, "moment_on_the_guest_μB": 1.64, "highest_filled_orbital": {"eV": 0.04, "percent_on_the_guest": 37}, "lowest_empty_orbital": {"eV": 1.12, "percent_on_the_guest": 48}}, "-1": {"nearest_atoms_Å": {"Te": [2.88, 2.88, 2.89, 3.0, 3.0, 3.0]}, "guest_off_its_site_Å": 0.2, "largest_move_of_a_host_atom_Å": 0.35, "the_cell's_moment_μB": 3, "moment_on_the_guest_μB": 2.25, "highest_filled_orbital": {"eV": 0.43, "percent_on_the_guest": 50}, "lowest_empty_orbital": {"eV": 1.46, "percent_on_the_guest": 1}}}}, "DD-RSH-CAM": {"moments_and_shares": "Hirshfeld's and Voronoi's, in our DFT code", "nearest_atoms_of_the_replaced_atom_Å": {"Te": [3.05, 3.08, 3.11, 3.25, 3.27, 3.28]}, "by_charge": {"+2": {"nearest_atoms_Å": {"Te": [2.72, 2.73, 2.81, 2.89, 2.95, 2.95]}, "guest_off_its_site_Å": 0.12, "largest_move_of_a_host_atom_Å": 0.48, "the_cell's_moment_μB": 0, "highest_filled_orbital": {"eV": -0.34, "percent_on_the_guest": 3}, "lowest_empty_orbital": {"eV": 0.63, "percent_on_the_guest": 46}}, "+1": {"nearest_atoms_Å": {"Te": [2.81, 2.82, 2.83, 2.91, 2.93, 2.96]}, "guest_off_its_site_Å": 0.19, "largest_move_of_a_host_atom_Å": 0.42, "the_cell's_moment_μB": 1, "moment_on_the_guest_μB": 0.98, "highest_filled_orbital": {"eV": -0.26, "percent_on_the_guest": 27}, "lowest_empty_orbital": {"eV": 0.63, "percent_on_the_guest": 47}}, "0": {"nearest_atoms_Å": {"Te": [2.87, 2.87, 2.89, 2.94, 2.96, 2.96]}, "guest_off_its_site_Å": 0.24, "largest_move_of_a_host_atom_Å": 0.39, "the_cell's_moment_μB": 2, "moment_on_the_guest_μB": 1.65, "highest_filled_orbital": {"eV": -0.06, "percent_on_the_guest": 32}, "lowest_empty_orbital": {"eV": 0.91, "percent_on_the_guest": 48}}, "-1": {"nearest_atoms_Å": {"Te": [2.89, 2.89, 2.9, 3.0, 3.0, 3.01]}, "guest_off_its_site_Å": 0.2, "largest_move_of_a_host_atom_Å": 0.36, "the_cell's_moment_μB": 3, "moment_on_the_guest_μB": 2.26, "highest_filled_orbital": {"eV": 0.3, "percent_on_the_guest": 49}, "lowest_empty_orbital": {"eV": 1.27, "percent_on_the_guest": 1}}}}}, "structure": {"host": {"relaxed_in": "r²SCAN+rVV10", "relaxed_by": "our DFT code", "cell": {"a": 4.395, "c": 31.38}, "sites": [["Bi", "6c", 0, 0, 0.3984], ["Te", "3a", 0, 0, 0], ["Te", "6c", 0, 0, 0.2137]], "starting_structure": "a measured one from the Crystallography Open Database"}, "defect_in_r²SCAN+rVV10": {"supercell_vectors_Å": [[-10.987, 3.806, 0.0], [-2.197, 6.344, -10.46], [-2.197, -8.881, -10.46]], "the_16_nearest_atoms_from_the_guest_by_charge_Å": {"+2": [["Te", 1.95, -1.14, 1.57], ["Te", -2.0, -1.14, 1.5], ["Te", -0.04, 2.29, 1.66], ["Te", 1.98, 1.22, -1.78], ["Te", -2.02, 1.17, -1.86], ["Te", -0.02, -2.32, -1.88], ["Bi", 4.39, 0.08, 0.05], ["Bi", 2.19, 3.82, 0.13], ["Bi", -2.24, 3.81, 0.07], ["Bi", 2.15, -3.87, 0.0], ["Bi", -4.45, 0.08, -0.01], ["Bi", -2.19, -3.88, 0.0], ["Bi", -0.03, 2.6, -4.01], ["Bi", 2.16, -1.24, -4.08], ["Bi", -2.2, -1.23, -4.09], ["Te", 0.01, -2.47, 4.7]], "+1": [["Te", 1.96, -1.19, 1.65], ["Te", -2.0, -1.19, 1.64], ["Te", -0.03, 2.26, 1.74], ["Te", 2.03, 1.19, -1.72], ["Te", -2.03, 1.14, -1.82], ["Te", -0.01, -2.37, -1.82], ["Bi", 2.2, 3.77, 0.2], ["Bi", -2.23, 3.76, 0.15], ["Bi", 4.37, -0.01, 0.17], ["Bi", -4.38, 0.0, 0.13], ["Bi", -2.17, -3.86, 0.1], ["Bi", 2.19, -3.86, 0.1], ["Bi", -0.01, 2.55, -3.94], ["Bi", 2.21, -1.29, -3.99], ["Bi", -2.18, -1.27, -4.02], ["Te", 0.02, -2.49, 4.77]], "0": [["Te", 1.99, -1.17, 1.7], ["Te", -2.0, -1.2, 1.69], ["Te", 0.0, 2.28, 1.78], ["Te", -2.04, 1.18, -1.8], ["Te", 2.09, 1.23, -1.74], ["Te", -0.02, -2.39, -1.8], ["Bi", -2.19, 3.76, 0.2], ["Bi", -4.36, 0.0, 0.17], ["Bi", 2.19, 3.79, 0.22], ["Bi", 4.38, 0.01, 0.19], ["Bi", 2.2, -3.81, 0.15], ["Bi", -2.19, -3.82, 0.16], ["Bi", 2.21, -1.26, -3.93], ["Bi", 0.01, 2.56, -3.92], ["Bi", -2.17, -1.26, -3.97], ["Te", 0.03, -2.48, 4.79]], "-1": [["Te", 2.0, -1.17, 1.7], ["Te", -2.03, -1.19, 1.66], ["Te", -0.02, 2.3, 1.74], ["Te", -0.02, -2.39, -1.84], ["Te", -2.06, 1.21, -1.83], ["Te", 2.08, 1.27, -1.79], ["Bi", 4.36, 0.01, 0.17], ["Bi", -4.36, 0.02, 0.14], ["Bi", 2.21, -3.77, 0.15], ["Bi", 2.17, 3.8, 0.2], ["Bi", -2.2, 3.78, 0.19], ["Bi", -2.19, -3.79, 0.14], ["Bi", 2.21, -1.24, -3.94], ["Bi", -2.18, -1.24, -3.97], ["Bi", 0.0, 2.58, -3.95], ["Te", 0.02, -2.46, 4.74]]}}}, "notes": {"on all the methods": ["Charges from +2 to −4 were calculated, in a supercell of 50 atoms whose images lie 11.6 Å apart. There, at one mean-value k-point, away from Γ, VASP relaxed 65 defect structures with PBEsol, and then, with r²SCAN+rVV10, the best at each charge that the defect held. A relaxation stops, often at its first step in the second functional, once it is predicted to gain under 4 meV more in the first or 8 meV in the second (16 after its first step), and that gain is counted. One that runs out of steps may have up to 50 meV left. The size correction (after Kumagai and Oba) uses a static permittivity of 23 to 103 by axis. Of the structures in PBEsol, 16 began from random distortions, at charges of +2, +1, 0 and −1. Where PBEsol left other forms near the best there, the lowest few were relaxed in r²SCAN+rVV10 too. Last, one in PBEsol began from the best structure of a nearby charge. That stage found no clearly lower state that is counted.", "Only the nearest neighbours are listed, so longer bonds may be left out.", "Every value leaves out spin–orbit coupling, which in r²SCAN+rVV10 narrows the host's gap by 0.60 eV (88%).", "The host was relaxed with its symmetry kept. On a coarser k-mesh that both codes took, VASP's gap with the supercell's PAW files differs from our DFT code's in HSE06 by −0.060 eV (−7.1%), and in DD-RSH-CAM by −0.023 eV (−3.4%). The conduction-band bottom is set by our DFT code's gap, so depths below it from VASP's cells would change by as much against VASP's own.", "DD-RSH-CAM's share of exact exchange comes from the electronic permittivity in r²SCAN, and wasn't made self-consistent. Fitted to the screening in the random-phase approximation on r²SCAN's bands, its inverse range is 1.16 Å⁻¹.", "Spin–orbit coupling closes the host's gap in r²SCAN, or nearly does, and may invert its bands, so that gap's change may understate how far the edges move.", "The search can still miss a lower structure. In 91 settled defects of a random sample, twelve further random starting structures at each charge that they held lowered the least energy at some Fermi level by over 0.1 eV in 11, in r²SCAN's first supercell. The median of those falls was 0.4 eV (17% of the gap), and the largest 1.9 eV. Counting unstable charges too, 27 of 424 states fell by over 0.1 eV. This record's values include no such further random structures.", "To scale any error here, 0.1 eV is 12% of this crystal's gap in HSE06. The tests and other runs of ours that the methods' notes cite mostly used earlier builds of the programs."], "on r²SCAN+rVV10": ["Aligned by the mean electrostatic potential, HSE06's valence-band top lies 0.18 eV below r²SCAN+rVV10's, and its conduction-band bottom level with r²SCAN+rVV10's, whose gap is 0.66 eV with the supercell's settings. Unless it is said below, a deep level stays put while those edges move, so its depth changes by that edge's shift.", "With r²SCAN+rVV10, VASP also relaxed the states that are stable or nearly so in a larger supercell, of 95 atoms whose images lie 15.2 Å apart, and corrected them likewise. That changed their energies by −0.38 eV at +2, −0.34 eV at +1, −0.30 eV at +1 with the electron trapped, −0.30 eV at 0 and −0.26 eV at −1. In that cell they and the perfect crystal were last relaxed with four k-points in place of one, which by itself changed their energies by up to 0.32 eV, except that a state with a trapped or a widely spread carrier kept one, and takes that change from a state without it. The results include those changes, while the structures and the relaxation that follows a capture are the first cell's. Any other charge takes the change of the nearest one that was repeated without a trapped carrier. Counting from the valence-band top, the first cell alone gave (+2/+1) at 0.30 eV; (+1/0) at 0.45 eV; (0/−1) at 0.75 eV. A still larger cell might move the formation energy by up to as much again, either way.", "At a charge of +2, it has 6 Te at 2.75 to 2.99 Å, where Bi had 6 Te at 3.06 to 3.26 Å. At a charge of +1, with one unpaired electron and 69% of the atoms' spin on one Nb, it has 6 Te at 2.83 to 2.99 Å, where Bi had 6 Te at 3.06 to 3.26 Å. At a charge of 0, with two unpaired electrons and 74% of the atoms' spin on one Nb, it has 6 Te at 2.87 to 2.99 Å, where Bi had 6 Te at 3.06 to 3.26 Å. At a charge of −1, with three unpaired electrons and 69% of the atoms' spin on one Nb, it has 6 Te at 2.88 to 3.02 Å, where Bi had 6 Te at 3.06 to 3.26 Å.", "At a charge of 0 the defect can capture a hole from the valence-band top, which frees 0.48 eV. The atoms then move, by 2.1 amu^½ Å in mass-weighted distance, and give 0.11 eV to phonons, so the emission peaks at 0.37 eV. Of that relaxation, 0.05 eV is the correction for the cell's size, mostly for the ions' polarisation beyond it. The motion and its forces are only those within the cell. They relax too little within the cell for the phonons' energy to be told from noise, but by a classical estimate the band is 0.17 eV wide at half its height at 300 K. As it came, that energy is 14 meV, for a Huang–Rhys factor of 7.7, which is only for information. The two states' parabolas cross 0.33 eV up, which is the classical barrier to capture without light. Any error in HSE06's gap passes into these energies. This isn't the light of a transition within Nb's own d or f shells, which wasn't calculated. With so little relaxation the barrier can't be told from noise either. In our tests of an earlier version of this method in GaN, emission peaks were 0.15 to 0.9 eV too low, or 4 to 26% of its gap.", "Where Nb has a partly filled d or f shell, its levels are less sure, since r²SCAN misplaces such a shell. At a charge of −2 a state with two unpaired electrons lay lowest in PBEsol, but had some of its charge in a band. So the one that was kept, with no unpaired electrons, may be an excited state, and that charge more stable than it seems.", "With the Fermi level at the valence-band top, the formation energy is 4.63 eV at a charge of −3 and 5.82 eV at −4. By these runs those charges are never stable, and in a larger cell the defect may not keep them.", "No formation energy is given at a charge of −2, where the spin that lay lowest in PBEsol had some of its charge in a band, so that the one that was kept may be an excited state.", "The level (0/−1) lies so near the conduction-band bottom that the charge −1 may not be stable. The charge +1 is stable by only 0.07 eV, which is within this method's error, so it may not be stable at all.", "The chemical potentials rest on energies at 0 K in r²SCAN+rVV10, by our DFT code, of the elements, the host and any competing phases, each relaxed within its symmetry and searched for lower magnetic states in small cells. Those phases were picked from lists of known and predicted crystals by earlier calculations and learned potentials' estimates, so one may have been missed. Unmeasured cells that seem to be only the host with a little of the guest weren't counted.", "The potentials depend on a compound of which our lists have no measured structure. If it isn't really so stable, the defect would usually cost less."], "on HSE06": ["Our DFT code then relaxed the perfect cell and nine of the defect's structures in HSE06, on the same lattice but without dispersion forces. The perfect cell's atoms moved by up to 0.03 Å, which gained 0.03 eV, and the defect's structures were given the same moves beforehand. The valence-band top and the gap of 0.86 eV are HSE06's by our DFT code for the crystal's own cell, whose atoms were relaxed likewise, but on a k-mesh and with its symmetry kept. That widened the gap by 0.02 eV.", "At each structure's end our DFT code searched for a lower electronic state, with the net spin free. The atoms were held in that search, so it can miss a state that is lower only once they have moved. At a charge of −2 it found a state 0.67 eV lower, with a net moment of 2.0 μB, which isn't counted, since a carrier is in a band or a wide orbital there, which gains too much by exchange with itself in so small a cell.", "With r²SCAN+rVV10, VASP also relaxed the states that are stable or nearly so in a larger supercell, of 95 atoms whose images lie 15.2 Å apart, and corrected them likewise. That changed their energies by −0.38 eV at +2, −0.34 eV at +1, −0.30 eV at 0 and −0.26 eV at −1. In that cell they and the perfect crystal were last relaxed with four k-points in place of one, which by itself changed their energies by up to 0.32 eV, except that a state with a trapped or a widely spread carrier kept one, and takes that change from a state without it. HSE06 wasn't run in that cell, and its energies at those charges are given the same changes. Any other charge takes the change of the nearest one that was repeated without a trapped carrier. Where its own electron is spread and not trapped, that state takes the change of the one without it.", "As the Fermi level rises through the gap, the defect's charge goes from +2 to +1, then 0, then −1. (+2/+1) lies 0.24 eV above the valence-band top and 0.62 eV below the conduction-band bottom. (+1/0) lies 0.40 eV above the valence-band top and 0.47 eV below the conduction-band bottom. (0/−1) lies 0.81 eV above the valence-band top and 0.05 eV below the conduction-band bottom.", "Counting from the valence-band top, the study from r²SCAN+rVV10's energies, in HSE06's gap of 0.84 eV on r²SCAN's structure, has (+2/+1) at 0.35 eV; (+1/0) at 0.48 eV; (0/−1) at 0.79 eV.", "At a charge of +2, it has 6 Te at 2.72 to 2.95 Å, where Bi had 6 Te at 3.05 to 3.25 Å. At a charge of +1, with one unpaired electron and 78% of the atoms' spin on one Nb, it has 6 Te at 2.81 to 2.96 Å, where Bi had 6 Te at 3.05 to 3.25 Å. At a charge of 0, with two unpaired electrons and 80% of the atoms' spin on one Nb, it has 6 Te at 2.86 to 2.96 Å, where Bi had 6 Te at 3.05 to 3.25 Å. At a charge of −1, with three unpaired electrons and 74% of the atoms' spin on one Nb, it has 6 Te at 2.88 to 3.00 Å, where Bi had 6 Te at 3.05 to 3.25 Å.", "The defect's own relaxation in HSE06 gained 0.03 eV at +2, 0.02 eV at +1, 0.02 eV at 0, 0.02 eV at −1, 0.05 eV at −2, 0.04 eV at −3 and 0.03 eV at −4.", "At a charge of +1 the defect can capture an electron from the conduction-band bottom, which frees 0.47 eV. The atoms then move, by 2.5 amu^½ Å in mass-weighted distance, and give 0.13 eV to phonons, so the emission peaks at 0.34 eV. Of that relaxation, 0.04 eV is the correction for the cell's size, mostly for the ions' polarisation beyond it. The motion and its forces are only those within the cell. By the forces that set off that motion, the phonons' mean energy is 14 meV, and so the Huang–Rhys factor is 8.9. That makes the band 0.10 eV wide at half its height in the cold, and 0.19 eV at 300 K. The two states' parabolas cross 0.23 eV up, which is the classical barrier to capture without light. Any error in HSE06's gap passes into these energies. Stiff modes rule the phonons' mean energy, so the Huang–Rhys factor is a lower bound. This isn't the light of a transition within Nb's own d or f shells, which wasn't calculated. This hybrid's light, as it's calculated here, wasn't checked against measurement.", "Where Nb has a partly filled d or f shell, its levels are less sure, since its starting structures and spins come from semilocal functionals, and a hybrid too can misplace such a shell. That near the valence-band top, and at so high a charge, (+2/+1) may not lie in the gap at all, given the error of the correction for the cell's size.", "The charge +1 is stable by only 0.08 eV, which is within this method's error, so it may not be stable at all. The level (0/−1) lies so near the conduction-band bottom that the charge −1 may not be stable."], "on DD-RSH-CAM": ["Our DFT code then relaxed the perfect cell and nine of the defect's structures in DD-RSH-CAM, on the same lattice but without dispersion forces. The perfect cell's atoms hardly moved. The valence-band top and the gap of 0.70 eV are DD-RSH-CAM's by our DFT code for the crystal's own cell, whose atoms were relaxed likewise, but on a k-mesh and with its symmetry kept. That hardly changed the gap. DD-RSH-CAM's share of exact exchange falls from 100% at short range to 4% at long range, which is the inverse of the crystal's electronic permittivity, and is half way between at 0.4 Å.", "At each structure's end our DFT code searched for a lower electronic state, with the net spin free. The atoms were held in that search, so it can miss a state that is lower only once they have moved. At a charge of −2 it found a state 0.66 eV lower, with a net moment of 2.0 μB, which isn't counted, since a carrier is in a band or a wide orbital there, which gains too much by exchange with itself in so small a cell.", "With r²SCAN+rVV10, VASP also relaxed the states that are stable or nearly so in a larger supercell, of 95 atoms whose images lie 15.2 Å apart, and corrected them likewise. That changed their energies by −0.38 eV at +2, −0.34 eV at +1, −0.30 eV at 0 and −0.26 eV at −1. In that cell they and the perfect crystal were last relaxed with four k-points in place of one, which by itself changed their energies by up to 0.32 eV, except that a state with a trapped or a widely spread carrier kept one, and takes that change from a state without it. DD-RSH-CAM wasn't run in that cell, and its energies at those charges are given the same changes. Any other charge takes the change of the nearest one that was repeated without a trapped carrier. Where its own electron is spread and not trapped, that state takes the change of the one without it.", "As the Fermi level rises through the gap, the defect's charge goes from +2 to +1, then 0, then −1. (+2/+1) lies 0.11 eV above the valence-band top and 0.59 eV below the conduction-band bottom. (+1/0) lies 0.26 eV above the valence-band top and 0.44 eV below the conduction-band bottom. (0/−1) lies 0.66 eV above the valence-band top and 0.04 eV below the conduction-band bottom.", "Counting from the valence-band top, the study from r²SCAN+rVV10's energies, in HSE06's gap of 0.8 eV, has (+2/+1) at 0.35 eV; (+1/0) at 0.48 eV; (0/−1) at 0.79 eV. That puts (+2/+1) 0.50 eV, (+1/0) 0.36 eV and (0/−1) 0.06 eV below HSE06's conduction-band bottom.", "At a charge of +2, it has 6 Te at 2.72 to 2.95 Å, where Bi had 6 Te at 3.06 to 3.26 Å. At a charge of +1, with one unpaired electron and 78% of the atoms' spin on one Nb, it has 6 Te at 2.81 to 2.96 Å, where Bi had 6 Te at 3.06 to 3.26 Å. At a charge of 0, with two unpaired electrons and 80% of the atoms' spin on one Nb, it has 6 Te at 2.87 to 2.96 Å, where Bi had 6 Te at 3.06 to 3.26 Å. At a charge of −1, with three unpaired electrons and 74% of the atoms' spin on one Nb, it has 6 Te at 2.89 to 3.01 Å, where Bi had 6 Te at 3.06 to 3.26 Å.", "The defect's own relaxation in DD-RSH-CAM gained 0.03 eV at +2, 0.01 eV at +1, 0.02 eV at 0, 0.02 eV at −1, 0.04 eV at −2, 0.03 eV at −3 and 0.02 eV at −4.", "At a charge of +1 the defect can capture an electron from the conduction-band bottom, which frees 0.44 eV. The atoms then move, by 2.4 amu^½ Å in mass-weighted distance, and give 0.12 eV to phonons, so the emission peaks at 0.32 eV. Of that relaxation, 0.04 eV is the correction for the cell's size, mostly for the ions' polarisation beyond it. The motion and its forces are only those within the cell. They relax too little within the cell for the phonons' energy to be told from noise, but by a classical estimate the band is 0.18 eV wide at half its height at 300 K. As it came, that energy is 14 meV, for a Huang–Rhys factor of 8.4, which is only for information. The two states' parabolas cross 0.22 eV up, which is the classical barrier to capture without light. Any error in DD-RSH-CAM's gap passes into these energies. This isn't the light of a transition within Nb's own d or f shells, which wasn't calculated. With so little relaxation the barrier can't be told from noise either. This hybrid's light, as it's calculated here, wasn't checked against measurement.", "Where Nb has a partly filled d or f shell, its levels are less sure, since its starting structures and spins come from semilocal functionals, and a hybrid too can misplace such a shell. That near the valence-band top, and at so high a charge, (+2/+1) may not lie in the gap at all, given the error of the correction for the cell's size.", "The charge +1 is stable by only 0.08 eV, which is within this method's error, so it may not be stable at all. The level (0/−1) lies so near the conduction-band bottom that the charge −1 may not be stable."]}, "run_times": ["HSE06 single point, with a search for lower states, in our DFT code, 2 runs (50 atoms): 195 to 764 s each on 8 vCPUs (AMD EPYC).", "HSE06 relaxation, with a search for lower states, in our DFT code (50 atoms): 16 s on one H200.", "HSE06 band edges of the host in our DFT code, 2 runs (5 atoms): 8 to 13 s each on 16 vCPUs (AMD EPYC, Intel Xeon).", "HSE06 relaxation of the host's own cell in our DFT code (5 atoms): 56 s on 8 vCPUs (Intel Xeon).", "HSE06 relaxation, with a search for lower states, in our DFT code, 9 runs (50 atoms): 537 to 1,058 s each on 8 vCPUs (AMD EPYC, Intel Xeon).", "DD-RSH-CAM single point, with a search for lower states, in our DFT code, 2 runs (50 atoms): 228 to 791 s each on 8 vCPUs (AMD EPYC).", "DD-RSH-CAM relaxation, with a search for lower states, in our DFT code, 10 runs (50 atoms): 136 to 2,617 s each on 8 vCPUs (AMD EPYC, Intel Xeon).", "DD-RSH-CAM band edges of the host in our DFT code (5 atoms): 8 s on 16 vCPUs (AMD EPYC).", "DD-RSH-CAM relaxation of the host's own cell in our DFT code (5 atoms): 15 s on 8 vCPUs (AMD EPYC).", "HSE06 single point of a reference in our DFT code, 2 runs (1 to 2 atoms): 16 to 20 s each on 8 vCPUs (AMD EPYC).", "r²SCAN+rVV10 single point, with a search for lower states, in our DFT code, 5 runs (50 atoms): 40 to 209 s each on 8 vCPUs (AMD EPYC, Intel Xeon).", "r²SCAN+rVV10 single point of a reference in our DFT code, 2 runs (1 to 2 atoms): 6 to 10 s each on 8 vCPUs (Intel Xeon).", "G₀W₀ of the host in our DFT code (5 atoms): 32 s on 16 vCPUs (Intel Xeon).", "G₀W₀ of a doped supercell in our DFT code (50 atoms): 108 s on 16 vCPUs (AMD EPYC)."]}